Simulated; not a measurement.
{"formula": "Ce2OsN3", "space_group": "Immm", "property": "optical response and colour of a metal", "method": {"name": "r²SCAN", "program": "dft", "known_error": "In our tests on 21 metals, its reflectance near 633 nm missed the measured one by 4 percentage points in the median, but by 19 to 28 in copper, TiN and AuAl₂, and in an earlier test by 38 in VN."}, "notes": ["The spectrum is that of independent particles, without local fields or spin–orbit coupling. The free electrons' damping isn't calculated, but taken as 0.1 eV. The transitions between bands are smeared by 0.1 eV, and their lifetimes, which would smooth peaks and dips, are left out.", "A reflectance is a flat surface's at normal incidence, and the colour is that of its mirror reflection in daylight. They and ε are means over polarisations. The film is free-standing and has that mean ε, and the sunlight is AM1.5G. The sphere is far smaller than the wavelength, and a value for a range is a mean over photon energy.", "Correlation, which makes the electrons of a narrow f band heavier, is left out, so the real plasma energies are probably lower. r²SCAN misplaces the f levels of Ce, so the transitions from or to them are unreliable.", "The lowest plasmon is taken as the first energy at which ε₁ rises through zero with an ε₂ under 2, or under 5 if that zero is sharp. The strongest peak of energy loss can lie far higher. Over 8 eV ε₁ often grazes zero, so the plasmon can be many eV wide, and another zero could have counted. Its energy hasn't been tested against measurement.", "The remaining notes are on the crystal's structure and ground state.", "r²SCAN leaves the 4f electron of trivalent Ce at the Fermi level, which can make an insulator a metal. A partly filled 4f shell has several states in r²SCAN, and a calculation can end in one that is up to 0.1 eV per atom above the lowest."], "structure": {"cell": {"a": 3.524, "b": 3.797, "c": 12.604}, "sites": [["Ce", "4i", 0, 0, 0.3511], ["Os", "2a", 0, 0, 0], ["N", "2d", 0.5, 0, 0.5], ["N", "4i", 0, 0, 0.1687]], "relaxed_in": "r²SCAN", "starting_structure": "a guess, made by putting other elements into another crystal's structure, and relaxing or resizing it with learned potentials"}, "values": {"unscreened_plasma_energy_of_free_electrons_eV": 3.44, "least_unscreened_plasma_energy_over_polarisations_eV": 0.75, "polarisation_of_plasmon_and_onset": "along b", "lowest_plasmon_eV": 13.95, "interband_onset_eV": null, "reflectance_percent": {"450 nm": 30, "550 nm": 49, "633 nm": 59, "650 nm": 60}, "permittivity_at_633_nm": {"ε1": -7.3, "ε2": 14}, "interband_ε2": {"0.5 eV": 37, "0.75 eV": 18, "1 eV": 19, "1.25 eV": 27, "1.5 eV": 31, "2 eV": 12, "3 eV": 7.1, "5 eV": 6.5}, "plasmonic_quality_−ε1/ε2_at_633_nm": 0.54, "colour_CIELAB": {"L*": 76, "a*": 0, "b*": 22, "C*": 22}, "sunlight_absorbed_by_an_opaque_piece_percent": 48, "daylight_through_a_10_nm_film_percent": 43, "width_of_hyperbolic_range_eV": 0.48, "absorption_of_a_small_sphere_in_water_um2_per_um3": {"400 to 700 nm": 23, "700 to 1350 nm": 4.8}, "mean_interband_ε2_from_800_to_2500_nm": 25}, "ground_state": {"method": "r²SCAN", "program": "dft", "energy_above_hull_meV_per_atom": 0, "magnetic_order": "none"}, "notes_on_the_results": {"notes": ["The free electrons' plasma energy is 3.44 eV (2.4 along a, 5.4 along b and 0.7 along c). The plasmon is given for light polarised along b, where the crystal conducts best. That polarisation's ε₁ first rises through zero at 0.95 eV, but with an ε₂ of 20 that is too damped to count as a plasmon. The lowest zero that is sharp, or has little loss, is the plasmon at 13.95 eV.", "Up to 8 eV, the mean ε₂ of the transitions between bands has local peaks of 41 at 0.4 eV, 32 at 1.4 eV and 7.9 at 3.5 eV. For light polarised along b, the ε₂ of the transitions between bands is already over 1 at 0.3 eV, the lowest energy that is looked at, so no onset is given. A clear window, in which it stays under 1 just above the plasmon, is looked for only where the plasmon lies under 5 eV.", "At 633 nm, by axis, ε is −1.3 + 13i along a, −15 + 16i along b and −5.4 + 12i along c. Depending on the polarisation, it reflects 48% along a, 72% along b and 57% along c, a contrast of 24 points.", "Between 0.5 and 5 eV, a small sphere of it in water absorbs with its most prominent peak at 2.55 eV, where its cross-section for each volume is 37 μm² per μm³ and ε is −3.5 + 4.4i for the polarisation that absorbs most. The sphere's plasmon needs ε₁ near −3.5 and a small ε₂.", "From 0.3 eV, the lowest energy that is looked at, to 0.78 eV the crystal is hyperbolic: ε₁ is negative for one polarisation and positive for another, and in both larger in size than ε₂. The loss matters least at 0.33 eV, where ε is 34 + 73i along a, −204 + 98i along b and 35 + 15i along c. Its upper end is set by the negative ε₁, and just beyond it ε is −18 + 19i along b."]}, "run_times": {"this_property": ["r²SCAN single point with independent-particle optics (6 atoms, 720 k-points, 180-point k-mesh for the optics, 85 bands, k·p interpolation between the k-points): 31 s on 4 vCPUs (AMD EPYC)."]}}